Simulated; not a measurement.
{"formula": "LaYFe2Ge4", "space_group": "Pm", "property": "magnetic ground state among collinear orders", "method": {"name": "r²SCAN", "program": "dft", "known_error": "On metals of V to Ni other than oxides and halides in our tests, it told rightly whether a magnet has a net moment or is an antiferromagnet in 82 of 96, made strong magnets' net moments 14% too large on average, and gave moments to 13 of 22 that have no magnetic order. Its competing phases and elements may have used any of our builds. Put on one zero, their energies agreed within 0.13 meV per atom in nine of ten, but about one magnetic run in fifty ended in another state."}, "notes": ["The moments are spins alone, and a site's is that within a sphere whose radius is about 0.4 of its atom's shortest bond.", "A label such as Fe1 counts that element's sites, in the structure's order.", "r²SCAN puts the magnetic metals Cr, Fe and Co too low in energy beside many of their compounds, so one that has been made can seem unstable, most of all where that element is among its competing phases.", "Plain r²SCAN's moments in the antiferromagnetic metals that we tested were about right where the measured ones are large, but 1 to 2 μB too high where those are about 2 μB or less. Plain r²SCAN also gives moments, small or large, to many metals that have no magnetic order."], "caution": "Some of these results are doubtful; see the notes after them.", "structure": {"cell": {"a": 4.418, "b": 4.274, "c": 8.391, "beta": 104.33}, "sites": [["La", "1a", 0, 0, 0], ["Y", "1b", 0.238, 0.5, 0.4232], ["Fe", "1a", 0.7364, 0, 0.5864], ["Fe", "1b", 0.4836, 0.5, 0.8255], ["Ge", "1a", 0.3089, 0, 0.7028], ["Ge", "1a", 0.6671, 0, 0.3044], ["Ge", "1b", 0.5662, 0.5, 0.1185], ["Ge", "1b", 0.9098, 0.5, 0.7026]], "relaxed_in": "r²SCAN", "starting_structure": "a calculated one from the Open Quantum Materials Database"}, "values": {"magnetic_order": "antiferromagnetic", "kind_of_order_is_decided_in_this_method": true, "net_moment_μB_per_formula_unit": 0.0, "site_moments_μB": {"Fe1": [1.96, -1.96], "Fe2": [2.09, -2.09], "Ge1": [0.03, -0.03], "Ge4": [0.03, -0.03]}, "list_of_orders": [{"order": "spins opposed in half of the Fe1–Fe2 pairs at 3.40 Å, half at 3.99 Å, none of the Fe1–Fe1 pairs at 4.42 Å, all of the Fe2–Fe2 pairs at 4.42 Å and half of the Fe1–Fe2 pairs at 6.53 Å", "energy_meV_per_magnetic_atom": -65}, {"order": "the ground state's order (spins opposed in half of the Fe1–Fe2 pairs at 3.40 Å, half at 3.99 Å, none of the Fe1–Fe1 pairs at 4.42 Å, none of the Fe2–Fe2 pairs at 4.42 Å and half of the Fe1–Fe2 pairs at 6.53 Å)", "energy_meV_per_magnetic_atom": -64}, {"order": "spins opposed in none of the Fe1–Fe2 pairs at 3.40 Å, all at 3.99 Å, all of the Fe1–Fe1 pairs at 4.42 Å, all of the Fe2–Fe2 pairs at 4.42 Å and all of the Fe1–Fe2 pairs at 6.53 Å", "energy_meV_per_magnetic_atom": -64}, {"order": "spins opposed in all of the Fe1–Fe2 pairs at 3.40 Å, all at 3.99 Å, none of the Fe1–Fe1 pairs at 4.42 Å, none of the Fe2–Fe2 pairs at 4.42 Å and all of the Fe1–Fe2 pairs at 6.53 Å", "energy_meV_per_magnetic_atom": -1.5}, {"order": "parallel spins", "energy_meV_per_magnetic_atom": 0}]}, "ground_state": {"method": "r²SCAN", "program": "dft", "energy_above_hull_meV_per_atom": 74}, "notes_on_the_results": {"notes": ["By their coarse meshes of k-points, the list's energies can be several meV off.", "Spins are opposed in half of the Fe1–Fe2 pairs at 3.31 Å and in half at 4.03 Å. The spins form alternating (012) layers, 2.9 Å apart.", "This is the lowest state found from 17 collinear starts. The list's distances and energies, per Fe, are from rougher runs with fewer k-points, on the structure relaxed from parallel spins. With the two compared states relaxed and with the full k-points, this state lies 87 meV per Fe below parallel spins. The order that is lowest in the list ends 0.6 meV per Fe above this one. The list leaves out further states, from −62 up.", "By our own fit to the orders' energies, the couplings compete. So a non-collinear order, which this search leaves out, may be lower.", "In its magnetic order, a distortion strains the crystal by up to 0.3% and shifts atoms by up to 0.06 Å, which is averaged out in the structure that is given."]}}